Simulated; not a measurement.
{"formula": "Ir2ZnB2", "space_group": "I4/mmm", "property": "surface energy and work function", "of": {"face": "(1 0 1)", "termination": "half a plane of Zn, with B at 0.72 Å beneath it as cut"}, "method": {"name": "r²SCAN on a slab", "program": "dft", "known_error": "In our r²SCAN tests, work functions were 0.2 eV too low on average and up to 0.7 (37 faces of 16 crystals), and five elements' mean surface energies within 21% of measurement; compounds' are untested."}, "notes": ["The surface stress is rough: in our test on one face of a metal, it went from 0.8 to 1.9 N/m with the mesh and the thickness.", "The cut leaves half of one plane on each side, and a face that ends in a whole plane can have very different values.", "The slab is bare and stoichiometric. A learned potential (PET-OMat) chose its cut and starting positions, from which r²SCAN relaxed it. A reconstruction may have been missed, and no other thickness was tried.", "The values leave out spin–orbit coupling."], "caution": "Some of these results are doubtful; see the notes after them.", "structure": {"cell": {"a": 2.967, "c": 12.607}, "sites": [["Ir", "4e", 0, 0, 0.3729], ["Zn", "2a", 0, 0, 0], ["B", "4d", 0, 0.5, 0.25]], "relaxed_in": "r²SCAN", "starting_structure": "a measured one from the Crystallography Open Database", "slab": {"atoms": 60, "thickness_A": 17.3, "surface_cell": {"a": 2.97, "b": 12.95, "gamma": 90.0}}}, "values": {"surface_energy_J_per_m2": 2.11, "work_function_eV": 4.72, "tensile_surface_stress_averaged_over_directions_N_per_m": 3.3, "outer_atoms_move_out_from_slab_middle_A": {"Zn": -0.05}}, "ground_state": {"method": "r²SCAN", "program": "dft", "energy_above_hull_meV_per_atom": 0, "magnetic_order": "none"}, "notes_on_the_results": {"notes": ["The final run, on a finer mesh than the relaxation's, leaves forces of up to 0.08 eV/Å, so the moves are rough.", "The cut breaks 20.8 Ir–Zn (2.64 Å), 10.4 B–B (2.10 Å), 10.4 Ir–B (2.15 Å), 10.4 Ir–Ir (2.97 Å) and 5.2 Zn–Zn (2.97 Å) bonds per nm², for the two new faces together.", "Another cut of this face gives 2.13 J/m², as the mean of its two sides."]}, "run_times": {"this_property": ["The learned potential PET-OMat, first guess at the structure, which DFT may not use (5 atoms): 7 s on 4 vCPUs (AMD EPYC).", "The learned potential PET-OMat, screening and relaxations of candidate slabs, 3 runs (at most 112 atoms): from 36 s (1 face) to 2.6 min (13 faces) on 16 vCPUs, summing to 3.9 min.", "r²SCAN relaxation in a fixed cell, 3 runs (cell with vacuum): from 74 s (60 atoms, 39 k-points, 6 steps) to 2.0 min (30 atoms, 65 k-points, 11 steps) on 16 vCPUs (Intel Xeon), summing to 5.0 min.", "r²SCAN relaxation in a fixed cell (10 atoms, 169 k-points, cell with vacuum, 4 steps): 13 s on 4 vCPUs (AMD EPYC).", "r²SCAN single point, 4 runs: from 36 s (10 atoms, 2,185 k-points) to 2.6 min (30 atoms, 171 k-points, cell with vacuum) on 16 vCPUs (Intel Xeon), summing to 7.1 min.", "r²SCAN single point, 4 runs: from 18 s (10 atoms, 361 k-points, cell with vacuum) to 40 s (5 atoms, 3,933 k-points) on 4 vCPUs (AMD EPYC), summing to 2.0 min.", "Together these used 4.4 vCPU-hours.", "These runs were for 4 cuts of its faces together."]}}